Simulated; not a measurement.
{"formula": "Rb3V2Br9", "space_group": "P6_3/mmc", "property": "band gap", "method": {"name": "HSE06, without phonons or spin–orbit coupling", "program": "dft", "known_error": "In our tests on 44 magnetic insulators of 3d metals, HSE06 missed the measured gap, mostly an edge of absorption, by 0.7 eV on average, and was usually too wide."}, "notes": ["The least direct gap is taken within one spin.", "HSE06 can hold up moments and open a false gap in a compound that is really a metal, as many with one d electron or a mixed valence are.", "The remaining notes are on the crystal's structure and ground state.", "r²SCAN+U+rVV10 can choose the wrong magnetic order, or give one to a crystal that really has none."], "caution": "The crystal's structure or ground state is in some doubt; see the notes after the results.", "values": {"band_gap_eV": 2.14, "gap_type": "indirect", "valence_top_at": "M", "conduction_bottom_at": "Γ", "least_direct_gap_eV": 2.36, "least_direct_gap_at": "Γ", "sizes_of_the_largest_moments_within_atomic_spheres_μB": {"V": 1.8}}, "structure": {"cell": {"a": 7.358, "c": 18.409}, "sites": [["Rb", "2b", 0, 0, 0.25], ["Rb", "4f", "1/3", "2/3", 0.0733], ["V", "4f", "1/3", "2/3", 0.6572], ["Br", "6h", 0.5072, 0.0144, 0.25], ["Br", "12k", 0.1688, 0.3376, 0.5874]], "relaxed_in": "r²SCAN+U+rVV10 (U = 1 eV on V)", "starting_structure": "a calculated one from the Materials Project"}, "ground_state": {"method": "r²SCAN+U+rVV10", "program": "dft", "energy_above_hull_meV_per_atom": 0, "band_gap_eV": 0.93, "magnetic_order": "ferromagnetic", "kind_of_order_is_decided_in_this_method": false}, "notes_on_the_results": {"notes": ["Both edges belong to the majority spin.", "The remaining notes are on the crystal's structure and ground state.", "The magnetic order is undecided, since the lowest states are too close to rank with confidence.", "The gap depends on the order: in r²SCAN+U+rVV10 and on the same k-points, another state, with opposed spins and no net moment, has a gap that is 0.22 eV wider."]}, "run_times": {"this_property": ["HSE06 single point with band energies (28 atoms, 18 k-points, bands at 3 k-points, spin-polarised): 65 s on 32 vCPUs (AMD EPYC)."]}}